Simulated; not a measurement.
{"formula": "PbSe", "space_group": "Fm-3m", "property": "point defect", "of": {"defect": "As on Se's site"}, "method": {"name": "r²SCAN+rVV10 supercell at one k-point, searched from several starting structures in PBEsol, corrected for its size, and set against HSE06's band edges, with the energies of the states that are stable or nearly so from a larger supercell of 128 atoms", "program": "VASP 6.6.1, with our DFT code for the band edges and the permittivity, and pydefect 0.10.1 for the correction", "known_error": "Twenty-four acceptors' levels were 0.26 eV from measured ones on average, and mostly too deep; formation energies were 0.5 eV off for Schottky and Frenkel pairs, nearly all in halides, and a like calculation of neutral oxygen vacancies was 0.8 eV off; those tests had no larger supercell, with which 21 acceptors' error fell from 0.22 to 0.16 eV."}, "notes": ["Charges from +1 to −1 were calculated, in a supercell of 54 atoms whose images lie 13.0 Å apart. There, at one mean-value k-point, away from Γ, VASP relaxed eight defect structures with PBEsol, and then, with r²SCAN+rVV10, the best at each charge that the defect held. A relaxation stops, often at its first step in the second functional, once it is predicted to gain under 4 meV more in the first or 8 meV in the second, and that gain is counted. One that runs out of steps may have up to 50 meV left. The size correction (after Kumagai and Oba) uses a static permittivity of over 200.", "Only the nearest neighbours are listed, so longer bonds may be left out.", "The remaining notes are on the crystal's structure and ground state.", "Without spin–orbit coupling, the gap in r²SCAN+rVV10 of a compound of Pb, Bi or Po can be far wider than the real one, as it is in PbTe and Bi₂Te₃.", "With spin–orbit coupling a gap in r²SCAN+rVV10 is usually too narrow, so it needn't be nearer the real one than the gap without."], "caution": "Some of these results are doubtful; see the notes after them.", "values": {"host_band_gap_eV": 0.72, "stable_charges": [0, -1], "transition_levels": [{"charges": "0/-1", "above_valence_band_eV": 0.0, "below_conduction_band_eV": 0.72, "kind": "shallow acceptor"}], "formation_energy_with_fermi_level_at_valence_band_top_eV": {"0": 0.52, "-1": 0.52}, "formation_energy_with_fermi_level_in_mid_gap_eV": 0.16, "growth_for_these_energies": {"favours_the_defect": "most", "chemical_potentials_from_elements_at_0_K_eV": {"As": 0.0, "Se": -1.16}, "in_equilibrium_with": ["elemental As", "solid Pb₃As₂ from Alexandria"]}}, "structure": {"cell": {"a": 6.14}, "sites": [["Pb", "4a", 0, 0, 0], ["Se", "4b", 0.5, 0.5, 0.5]], "relaxed_in": "r²SCAN+rVV10", "starting_structure": "a measured one from the Crystallography Open Database"}, "ground_state": {"method": "r²SCAN+rVV10", "program": "our DFT code", "energy_above_hull_meV_per_atom": 0, "magnetic_order": "none"}, "notes_on_the_results": {"notes": ["Aligned by the mean electrostatic potential, HSE06's valence-band top lies 0.11 eV below r²SCAN+rVV10's, and its conduction-band bottom 0.04 eV above r²SCAN+rVV10's, whose gap is 0.57 eV with the supercell's settings. Spin–orbit coupling is left out, and may narrow that gap by up to about 1 eV. Unless it is said below, a deep level stays put while those edges move, so its depth changes by that edge's shift.", "With r²SCAN+rVV10, VASP also relaxed the states that are stable or nearly so in a larger supercell, of 128 atoms whose images lie 17.4 Å apart, and corrected them likewise. That changed their energies by −0.01 eV at −1. The results include those changes, while the structures and any other state's energy are the first cell's. Counting from the valence-band top, the first cell alone gave (0/−1) shallow, under 0.01 eV from the valence-band top by a hydrogen-like model.", "The level (0/−1) is shallow: no deeper state of its hole was found by a search that began in PBEsol, and a hydrogen-like model with a calculated band mass of 0.15 free-electron masses binds it by under 0.01 eV.", "At a charge of −1, it has 6 Pb at 2.97 Å, where Se had 6 Pb at 3.07 Å.", "With the Fermi level at the valence-band top, the formation energy is 1.41 eV at a charge of +1. By these runs that charge is never stable, and in a larger cell the defect may not keep it.", "With the Fermi level less than 0.20 eV below the conduction-band bottom its energy is below zero, so it would form until it had pushed the Fermi level back.", "The remaining notes are on the crystal's structure and ground state.", "An estimate puts this formula's other structure higher. It rests on a stored DFT result in our DFT code's r²SCAN+rVV10."]}, "run_times": {"this_property": ["Our DFT code, r²SCAN single point, 2 runs (2 atoms): 3 s (6×6×6 k-mesh) and 5 s (9×9×9 k-mesh) on 4 vCPUs.", "Our DFT code, r²SCAN single point with band energies, 3 runs (2 atoms, 7×7×7 k-mesh): from 3 s (bands at 3 k-points) to 5 s (bands at 4 k-points) on 4 vCPUs, summing to 13 s.", "Our DFT code, HSE06 single point (2 atoms, 6×6×6 k-mesh): 5 s on 16 vCPUs (AMD EPYC).", "Our DFT code, r²SCAN DFPT Γ-point phonons, permittivity and Born charges with their ground state (2 atoms, 9×9×9 k-mesh, 9×9×9 k-mesh for the density and further k-points of its own for the field's response): 30 s on 4 vCPUs (Intel Xeon).", "Our DFT code, r²SCAN DFPT Γ-point phonons with their ground state (2 atoms, 14×14×14 k-mesh): 6 s on 16 vCPUs (AMD EPYC).", "pydefect, finite-size charge corrections, 8 runs: 2 s each on 4 vCPUs, summing to 16 s.", "Its runs, timed or not, include those on the perfect crystal, and any on an element, but not those behind its hull of competing phases."]}}